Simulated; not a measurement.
{"formula": "BaAu3Ga", "space_group": "P4/nmm", "property": "relaxed structure and formation energy", "method": {"name": "r²SCAN", "program": "dft", "known_error": "On alloys and other crystals with few anions or none in our tests, it missed measured formation enthalpies by 0.05 eV per atom and volumes by 1.5% on average. Its competing phases and elements may have used any of our builds. Put on one zero, their energies agreed within 0.13 meV per atom in nine of ten, but about one magnetic run in fifty ended in another state."}, "notes": ["A learned potential took the relaxation's first steps, and DFT finished it. No distortion of lower symmetry was looked for, except any that an order of spins or orbitals brings, so the crystal may be unstable against one.", "The values with spin–orbit coupling rest on a further run, with no atom moved. All the others leave it out.", "The hull is built from a list of measured and predicted phases of these elements, in the same method. Most of those were relaxed by a learned potential and then loosely by DFT, which in a few left the potential's cell as it was.", "In our tests the cohesive energies of 22 transition metals missed by 0.4 eV per atom on average, and a compound carries its elements' errors in proportion.", "The states at the Fermi level are averaged over about 0.1 eV.", "A label such as Au1 counts that element's sites, in the structure's order.", "The formation energy is relative to bcc Ba, fcc Au and α-Ga."], "values": {"formation_energy_eV_per_atom": -0.636, "energy_above_hull_meV_per_atom": 0, "cohesive_energy_eV_per_atom": 3.67, "band_gap_eV": 0.0, "states_at_fermi_level_per_eV_per_atom": 0.23, "unenhanced_sommerfeld_coefficient_mJ_per_K2_per_mol_of_atoms": 0.54, "density_g_per_cm3": 11.18, "volume_Å3_per_atom": 23.71, "magnetic_order": "none", "formation_energy_with_spin_orbit_eV_per_atom": -0.629, "band_gap_with_spin_orbit_eV": 0.0, "states_at_fermi_level_with_spin_orbit_per_eV_per_atom": 0.24, "dimensions_of_bonding": 3, "is_polar": false, "nearest_neighbours_Å": {"Au–Ga": 2.49, "Ba–Au": 3.51}, "neighbours": {"Ba": "12 Au (4 at 3.51 and 8 at 3.53 Å) and 4 Ga at 3.70 Å", "Au1": "2 Ga at 2.49 and 2.72 Å, 4 Au at 2.90 Å and 4 Ba at 3.51 Å", "Au2": "2 Ga at 2.62 Å (180° apart), 6 Au (2 at 2.90 and 4 at 3.37 Å) and 4 Ba at 3.53 Å", "Ga": "6 Au (1 at 2.49, 4 at 2.62 and 1 at 2.72 Å) and 4 Ba at 3.70 Å"}, "lowest_mixture_of_other_formulas": [{"formula": "BaAu5Ga2", "space_group": "Pnma", "share_of_atoms": 0.4, "formation_energy_eV_per_atom": -0.511, "structure_is_by_analogy": true}, {"formula": "BaAu2", "space_group": "P6/mmm", "share_of_atoms": 0.3, "formation_energy_eV_per_atom": -0.816, "structure_is_from": "the Materials Project"}, {"formula": "BaAu3Ga2", "space_group": "Cmcm", "share_of_atoms": 0.3, "formation_energy_eV_per_atom": -0.591, "structure_is_from": "Alexandria"}], "energy_above_that_mixture_meV_per_atom": -9}, "structure": {"origin_choice": 2, "cell": {"a": 6.741, "c": 5.218}, "sites": [["Ba", "2a", 0.75, 0.25, 0], ["Au", "2c", 0.25, 0.25, 0.185], ["Au", "4e", 0, 0, 0.5], ["Ga", "2c", 0.25, 0.25, 0.7071]], "relaxed_in": "r²SCAN", "before_relaxation": {"source": "a calculated one, made by putting other elements into a structure from the Materials Project or the Crystallography Open Database and relaxing it with the learned potential PET-OMat", "space_group": "P4/nmm", "origin_choice": 2, "cell": {"a": 6.736, "c": 5.379}, "sites": [["Ba", "2a", 0.75, 0.25, 0], ["Au", "2c", 0.25, 0.25, 0.186], ["Au", "4e", 0, 0, 0.5], ["Ga", "2c", 0.25, 0.25, 0.713]]}}, "notes_on_the_results": {"notes": ["Another structure of this formula, one built by analogy with a form of BaAu₃Ge, in space group I4mm, lies 18 meV per atom above the crystal.", "The relaxed crystal is itself among the listed phases, one from our own calculations.", "No lower state came from starting with parallel spins.", "Its electrons could fill whole bands, but these overlap the next by at least 1.13 eV."]}, "run_times": {"relaxation_and_ground_state": ["r²SCAN single point, 5 runs (10 atoms): from 7 s (128 k-points, light settings) to 25 s (128 k-points, spin-polarised, light settings) on 4 vCPUs, summing to 77 s.", "r²SCAN relaxation (10 atoms, 160 k-points, 9 steps): 30 s on 4 vCPUs (AMD EPYC 9R45).", "r²SCAN relaxation (10 atoms, 360 k-points, 6 steps): 28 s on 16 vCPUs (AMD EPYC).", "r²SCAN single point with band energies (10 atoms, 180 k-points, bands at 118 k-points): 12 s on 16 vCPUs (AMD EPYC).", "r²SCAN single point with density of states (10 atoms, 108 k-points, 864-point k-mesh for the density of states): 22 s on 4 vCPUs (Intel Xeon 6975P-C).", "r²SCAN+SOC single point with density of states (10 atoms, 108 k-points, 864-point k-mesh for the density of states): 30 s on 16 vCPUs (AMD EPYC).", "Together these used 27 vCPU-minutes."]}}